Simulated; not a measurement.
{"formula": "Cu3Mo2O9", "space_group": "Pnma", "property": "dielectric response", "method": {"name": "r²SCAN finite displacements for the vibrations and the Born charges, by forces and Berry phases, and HSE06 perturbation theory for the electronic permittivity, at 0 K, in its magnetic order and averaged over that order's domains", "program": "dft", "known_error": "In our tests of this method on magnetic insulators in which HSE06 gave a value, most of them with a U, the electronic permittivity was typically 5% from the measured one (12 crystals, whose mean errors reached 10%), and the static one typically 7% (15, many measured at room temperature, whose mean errors reached 21%)."}, "notes": ["Perturbation theory here doesn't take r²SCAN with spin, so the electronic permittivity is HSE06's, on the same structure.", "The indices and the reflectance, at normal incidence, hold well below the gap and above the vibrations, and the polarisability is by Clausius and Mossotti's relation. A single permittivity is a mean over directions, and the single index and the reflectance follow from the mean electronic permittivity. The principal indices are listed lowest first, and the birefringence is their spread.", "Tensors have x along a and y in the plane of a and b, and a Born tensor is that of the atom at its site's listed position, with a row for each direction of the field. An element's sites are numbered in the structure's order.", "The listed frequencies are harmonic, at Γ and transverse, with each degenerate set given once. Stability away from Γ wasn't calculated.", "The remaining notes are on the crystal's structure and ground state.", "A real form can lie above another if it is made at high pressure or temperature. DFT can also misrank two forms, as r²SCAN puts rutile above anatase, and hcp Co above bcc.", "r²SCAN can choose the wrong magnetic order, or give one to a crystal that really has none."], "caution": "Some of these results are doubtful; see the notes after them.", "values": {"static_permittivity": null, "electronic_permittivity": 3.79, "ionic_permittivity": null, "refractive_index": 1.95, "principal_refractive_indices": [1.895, 1.935, 2.01], "birefringence": 0.115, "reflectance_below_the_gap": 0.103, "electronic_polarisability_Å3_per_formula_unit": 22.3, "static_permittivity_tensor": null, "electronic_permittivity_tensor": [[3.59, 0, 0], [0, 4.04, 0], [0, 0, 3.74]], "born_charges_e": [{"site": "Cu1", "mean": 2.14, "tensor": [[2.36, 0.58, 0.52], [0.21, 2.28, -0.16], [0.13, 0.05, 1.79]]}, {"site": "Cu2", "mean": 2.19, "tensor": [[1.47, 0, -0.06], [0, 2.58, 0], [0.1, 0, 2.52]]}, {"site": "Cu3", "mean": 2.38, "tensor": [[2.35, 0, -0.06], [0, 2.64, 0], [-0.05, 0, 2.16]]}, {"site": "Mo1", "mean": 4.39, "tensor": [[3.86, 0, -0.23], [0, 4.66, 0], [-0.41, 0, 4.64]]}, {"site": "Mo2", "mean": 4.25, "tensor": [[4.24, 0, 0.34], [0, 4.59, 0], [-0.2, 0, 3.93]]}, {"site": "O1", "mean": -1.69, "tensor": [[-3.31, 0, -1.17], [0, -0.66, 0], [-0.64, 0, -1.09]]}, {"site": "O2", "mean": -1.55, "tensor": [[-1.41, 0, -0.13], [0, -1.96, 0], [0.1, 0, -1.29]]}, {"site": "O3", "mean": -1.82, "tensor": [[-0.65, 0, 0.48], [0, -0.62, 0], [0.48, 0, -4.18]]}, {"site": "O4", "mean": -1.36, "tensor": [[-0.54, 0, -0.02], [0, -0.52, 0], [0.09, 0, -3.01]]}, {"site": "O5", "mean": -1.51, "tensor": [[-3.08, 0, -0.35], [0, -0.65, 0], [-0.62, 0, -0.81]]}, {"site": "O6", "mean": -1.88, "tensor": [[-1.45, -0.92, -0.56], [-1.29, -3.04, -0.77], [-0.52, -0.62, -1.14]]}, {"site": "O7", "mean": -1.84, "tensor": [[-1.19, 0.69, -0.37], [1.01, -3.13, 0.97], [-0.51, 0.97, -1.19]]}], "infrared_active_frequencies_cm-1": [35, 39, 72, 73, 74, 90, 90, 97, 107, 125, 126, 132, 134, 141, 146, 147, 155, 166, 168, 169, 188, 189, 190, 200, 202, 214, 217, 241, 244, 255, 278, 290, 292, 300, 303, 311, 314, 324, 324, 327, 331, 343, 346, 350, 353, 369, 372, 378, 402, 409, 501, 517, 519, 519, 693, 747, 788, 792, 805, 836, 857, 878, 888, 890, 926, 949, 950, 955, 964], "permittivity_that_each_adds": null, "other_optical_frequencies_cm-1": [20, 50, 56, 66, 67, 70, 72, 76, 83, 89, 90, 94, 97, 102, 105, 108, 110, 116, 124, 125, 130, 131, 134, 136, 144, 146, 152, 164, 166, 170, 172, 174, 177, 188, 202, 205, 214, 227, 240, 257, 261, 267, 268, 276, 284, 286, 288, 293, 300, 301, 302, 304, 308, 312, 314, 315, 317, 319, 321, 328, 331, 339, 347, 350, 358, 360, 363, 371, 371, 380, 384, 462, 466, 495, 495, 631, 631, 693, 727, 727, 746, 783, 791, 805, 812, 813, 830, 835, 866, 891, 896, 929, 948, 950, 961, 996], "highest_polar_longitudinal_frequency_cm-1": 1013}, "structure": {"cell": {"a": 7.776, "b": 6.836, "c": 14.595}, "sites": [["Cu", "4a", 0, 0, 0], ["Cu", "4c", 0.156, 0.25, 0.1344], ["Cu", "4c", 0.3022, 0.25, 0.9327], ["Mo", "4c", 0.1379, 0.25, 0.3813], ["Mo", "4c", 0.2493, 0.25, 0.6583], ["O", "4c", 0.0435, 0.25, 0.607], ["O", "4c", 0.0932, 0.25, 0.0066], ["O", "4c", 0.176, 0.25, 0.2625], ["O", "4c", 0.2232, 0.25, 0.7749], ["O", "4c", 0.4185, 0.25, 0.0975], ["O", "8d", 0.1279, 0.5373, 0.1231], ["O", "8d", 0.2313, 0.0358, 0.431]], "relaxed_in": "r²SCAN", "starting_structure": "a calculated one from the Materials Project"}, "ground_state": {"method": "r²SCAN", "program": "dft", "energy_above_hull_meV_per_atom": 10, "magnetic_order": "antiferromagnetic"}, "notes_on_the_results": {"notes": ["The static permittivity is too unsure to count as a result. A polar vibration, at 35 cm⁻¹, is too near zero to tell whether the crystal would distort, since for such a vibration a real frequency under 60 cm⁻¹ can't be told from an imaginary one. As calculated, the static permittivity would be 7.21 along a, 7.23 along b and 11.9 along c, with a mean of 8.77. The polar vibrations' mean frequency, weighted by what each adds and taken over inverse squares, is only roughly 62 cm⁻¹.", "The lowest optical vibration's kinetic energy is 75% O and 19% Mo, and the highest one's 86% O and 14% Mo.", "Where the gap without exact exchange is narrow or closed, as it is here, HSE06's electronic permittivity can be far off.", "The structure's symmetry forbids piezoelectricity.", "For comparison, the crystal was relaxed again and calculated wholly in PBEsol, with a U of 7 eV on Cu and 4.38 eV on Mo. Its volume there is 1.1% larger. Its gap on the k-mesh is then 1.95 eV. That gives a mean electronic permittivity of 4.46 and no firm static one, with the lowest vibration at 14 cm⁻¹. That relaxation, and any run in PBEsol with phonons or Berry phases, count in this record's times, but not in its values.", "The remaining notes are on the crystal's structure and ground state.", "The crystal's relaxation began in space group Pna2_1 with 56 atoms in the primitive cell, and ended within 0.03 Å of the higher symmetry of space group Pnma.", "Another structure of this formula, one from the Materials Project in space group P-1, lies 7 meV per atom below the crystal.", "In its magnetic order, a distortion shifts atoms by up to 0.01 Å, which is averaged out in the structure that is given.", "Without a U, the gap in r²SCAN of a compound with moments on an open d shell can be several times too narrow."]}, "run_times": {"this_property": ["r²SCAN finite-difference Γ-point phonons with their ground state (56 atoms, 36 k-points, spin-polarised): 7.9 h on 16 vCPUs (Intel Xeon).", "r²SCAN single point with Berry-phase polarisation, 169 runs (56 atoms, 90 k-points, spin-polarised): 2.3 to 14 min each on 16 vCPUs, summing to 18 h.", "HSE06 single point (56 atoms, 12 k-points, spin-polarised): 12 min on 16 vCPUs (Intel Xeon).", "HSE06 DFPT permittivity and Born charges with their ground state (56 atoms, 12 k-points, further k-points of its own for the field's response, spin-polarised): 2.0 h on 32 vCPUs (Intel Xeon).", "PBEsol+U single point, 2 runs (56 atoms, 18 k-points, spin-polarised): 38 to 42 s each on 16 vCPUs (AMD EPYC).", "PBEsol+U search for the lowest filling of the orbitals (56 atoms, 4 k-points, spin-polarised, light settings): 3.1 min on 4 vCPUs (AMD EPYC).", "PBEsol+U relaxation, 2 runs (56 atoms, spin-polarised): 1.9 min (48 k-points, 2 steps) and 2.5 min (18 k-points, 10 steps) on 16 vCPUs (AMD EPYC).", "PBEsol+U single point with band energies, 2 runs (56 atoms, 48 k-points, spin-polarised): 2.4 min (bands at 38 k-points) and 2.7 min (bands at 14 k-points) on 16 vCPUs (AMD EPYC).", "PBEsol+U DFPT Γ-point phonons, permittivity and Born charges with their ground state (56 atoms, 24 k-points, further k-points of its own for the field's response, spin-polarised): 3.2 h on 16 vCPUs (Intel Xeon).", "Together these used 529 vCPU-hours."]}}